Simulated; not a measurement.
{"material": "amorphous Ti₃₉Si₃₇Hf₂₄ oxide", "family": "amorphous high-κ oxides", "design": {"base": "Ti", "second": "Hf", "second_percent": 24, "third": "Si", "third_percent": 37, "fourth": null, "fourth_percent": 0, "nitrogen": 0}, "nominal_atomic_percent": {"Hf": 8.0, "O": 66.67, "Si": 12.33, "Ti": 13.0}, "method": "One cell of this glass, which learned potentials quenched from the melt and DFT then relaxed. One cell's values scatter about the glass's. Springs kept the hot anions from pairing. So fast a quench leaves more disorder than a real glass has, and the composition may really crystallise or unmix. VASP then calculated the cells in r²SCAN+rVV10 at one k-point, without spin. A learned potential proposes how the ions follow a strain or a field, and directions in which it slides are pinned. That can leave one cell's modulus a fifth too high. The moduli are Voigt's averages, an upper bound. Neighbours are counted within 1.32 times the cation's usual distance to its three nearest anions, and their means are over the cations. The mean bond length averages each kind of bond's median. The formation energy is from the elements' crystals and molecules, with no correction. The electrons' responses are plain r²SCAN's. The spectrum is of independent electrons on a finer mesh, with the empty bands raised by HSE06's shift. Tauc's line is fitted where α is 30,000 to 200,000 per cm, and no gap is given where it ends well below the cells' lowest transitions. The index is at 633 nm, from ε∞ in a finite field, with that spectrum's dispersion.", "check_against_measurements": {"summary": "Against measurements on dense films and bulk glasses of oxides and oxynitrides, this method's mean error, and its root-mean-square error in a change, were: density 1% low and 5% (45 cases); Young's modulus 18% low and 21% (29 cases); index 1% high and 3% (34 cases); dielectric constant κ 3% low and 37% (76 cases); Tauc gap 13% low and 23% (31 cases, and 1 with no value). Over amorphous materials of all sorts, they were 1% high and 2% for 50 bond lengths, and 1% high and 13% for 53 coordination numbers. No formation energy or thermal conductivity was compared.", "properties": {"density": {"bar": "met", "least_change_taken_as_resolved": "12%"}, "Young's modulus": {"bar": "missed, with an error in a change of 21% (23% among films), against a bar of 11% and 64% for predicting no change", "least_change_taken_as_resolved": "26%"}, "refractive index": {"bar": "missed, with an error in a change of 4.1% among films, against a bar of 3.5% and 19% for predicting no change", "least_change_taken_as_resolved": "7%"}, "dielectric constant κ": {"bar": "missed, with an error in a change of 37% (45% among films), against a bar of 15% and 90% for predicting no change", "least_change_taken_as_resolved": "57%"}, "Tauc gap": {"bar": "missed, with an error in a change of 23%, against a bar of 9% and 39% for predicting no change", "least_change_taken_as_resolved": "26%"}, "mean bond length": {"bar": "missed, with an error in a change of 2.7% among films, against a bar of 2% and 22% for predicting no change", "least_change_taken_as_resolved": "4%"}, "mean coordination number": {"bar": "missed, with an error in a change of 13% (15% among films), against a bar of 10% and 69% for predicting no change", "least_change_taken_as_resolved": "17%"}}}, "atoms_in_the_cell": {"Hf": 8, "O": 66, "Si": 12, "Ti": 13}, "density_g_per_cm3": 4.682, "youngs_modulus_gpa": 97.816, "mean_coordination": 5.03, "mean_bond_length_angstrom": 1.888, "formation_energy_ev_per_atom": -3.261, "bulk_modulus_gpa": 81.67, "shear_modulus_gpa": 37.61, "failures": [], "structure_from_the_learned_potential": {"cubic_cell_side_angstrom": 10.685, "positions_angstrom": {"Hf": [[2.763, 7.561, 1.43], [6.786, 7.476, 7.116], [5.362, 2.318, 10.206], [0.349, 5.043, 3.264], [6.324, 7.797, 10.292], [3.15, 7.67, 8.18], [9.999, 1.112, 2.216], [9.763, 6.555, 8.926]], "O": [[3.664, 7.445, 3.279], [4.375, 3.918, 5.715], [9.339, 6.325, 3.204], [3.504, 9.608, 7.949], [2.331, 8.306, 10.184], [8.306, 7.546, 0.93], [3.766, 5.732, 9.047], [1.315, 3.365, 9.961], [6.962, 9.553, 7.366], [10.232, 8.441, 9.976], [0.991, 10.602, 9.687], [3.666, 0.969, 10.244], [5.886, 1.607, 1.456], [2.432, 4.967, 3.975], [7.809, 7.294, 8.824], [2.358, 9.485, 1.865], [8.879, 8.048, 6.255], [10.508, 2.021, 8.194], [8.327, 0.904, 8.395], [7.529, 6.119, 5.627], [8.673, 2.321, 6.248], [5.63, 8.321, 5.571], [4.972, 0.531, 6.345], [7.136, 3.183, 10.249], [1.93, 8.792, 4.735], [9.993, 9.125, 4.219], [0.594, 2.246, 5.732], [7.106, 3.567, 4.67], [1.143, 8.243, 8.024], [0.303, 4.839, 1.309], [0.557, 6.372, 5.002], [5.268, 7.869, 8.643], [5.694, 9.379, 0.823], [6.205, 5.659, 10.235], [3.117, 6.863, 6.35], [2.669, 5.523, 0.629], [4.688, 3.004, 8.373], [2.278, 4.274, 7.267], [10.432, 9.785, 1.635], [5.541, 9.454, 3.436], [4.603, 3.451, 3.143], [7.785, 10.212, 4.985], [1.187, 7.259, 2.67], [4.602, 6.953, 0.633], [5.212, 5.774, 4.25], [9.791, 5.662, 7.173], [8.868, 1.957, 3.589], [5.675, 5.571, 7.168], [0.558, 2.959, 3.163], [8.137, 10.473, 1.845], [0.856, 0.518, 3.64], [3.643, 1.096, 2.38], [9.597, 4.338, 4.715], [5.862, 1.074, 3.844], [5.84, 0.588, 9.02], [6.865, 7.212, 2.854], [7.711, 9.607, 9.948], [7.745, 5.013, 1.529], [8.863, 5.121, 9.877], [2.547, 1.473, 7.604], [9.581, 1.705, 0.326], [0.815, 5.909, 9.595], [4.517, 3.912, 0.309], [2.771, 2.364, 4.512], [1.204, 1.409, 1.127], [9.861, 10.585, 6.523]], "Si": [[4.97, 1.929, 2.807], [7.207, 10.484, 8.643], [8.106, 6.439, 2.206], [4.338, 5.456, 10.597], [7.51, 4.682, 10.614], [3.52, 3.797, 4.32], [1.229, 1.976, 4.272], [1.005, 9.008, 9.446], [8.609, 3.008, 4.778], [1.257, 4.836, 0.012], [9.138, 9.5, 5.539], [9.378, 1.282, 7.242]], "Ti": [[0.891, 9.165, 3.326], [2.725, 0.434, 1.001], [2.315, 7.01, 4.737], [4.106, 4.47, 7.571], [5.413, 7.568, 3.865], [1.395, 2.728, 7.315], [4.116, 0.55, 7.946], [9.443, 6.216, 5.555], [5.988, 10.27, 5.166], [9.028, 9.212, 0.624], [6.124, 4.866, 5.432], [6.328, 10.461, 2.063], [0.399, 1.708, 10.108]]}}, "structure_relaxed_by_dft": {"cubic_cell_side_angstrom": 10.689, "positions_angstrom": {"Hf": [[2.763, 7.567, 1.43], [6.776, 7.484, 7.122], [5.358, 2.325, 10.212], [0.354, 5.048, 3.263], [6.325, 7.796, 10.304], [3.156, 7.663, 8.204], [10.017, 1.121, 2.213], [9.754, 6.568, 8.917]], "O": [[3.665, 7.446, 3.277], [4.381, 3.919, 5.726], [9.348, 6.341, 3.214], [3.516, 9.603, 7.971], [2.318, 8.31, 10.189], [8.319, 7.542, 0.926], [3.774, 5.733, 9.06], [1.323, 3.374, 9.977], [6.943, 9.558, 7.37], [10.226, 8.447, 9.968], [0.985, 10.612, 9.677], [3.656, 0.978, 10.237], [5.876, 1.606, 1.453], [2.436, 4.974, 3.981], [7.81, 7.294, 8.821], [2.356, 9.487, 1.877], [8.888, 8.057, 6.264], [10.523, 2.03, 8.191], [8.344, 0.883, 8.406], [7.529, 6.132, 5.626], [8.677, 2.328, 6.26], [5.627, 8.322, 5.571], [4.957, 0.526, 6.344], [7.136, 3.173, 10.251], [1.943, 8.783, 4.734], [10.006, 9.134, 4.219], [0.591, 2.25, 5.716], [7.105, 3.566, 4.674], [1.151, 8.256, 8.012], [0.29, 4.86, 1.308], [0.564, 6.378, 5.002], [5.271, 7.865, 8.651], [5.673, 9.391, 0.823], [6.221, 5.662, 10.261], [3.132, 6.847, 6.373], [2.665, 5.528, 0.633], [4.683, 3.018, 8.386], [2.277, 4.284, 7.268], [10.434, 9.79, 1.636], [5.566, 9.443, 3.447], [4.608, 3.456, 3.144], [7.785, 10.209, 4.996], [1.181, 7.263, 2.66], [4.6, 6.961, 0.634], [5.188, 5.775, 4.272], [9.797, 5.663, 7.166], [8.89, 1.945, 3.605], [5.677, 5.575, 7.173], [0.571, 2.961, 3.145], [8.131, 10.478, 1.821], [0.869, 0.515, 3.633], [3.633, 1.1, 2.386], [9.6, 4.342, 4.704], [5.852, 1.063, 3.842], [5.837, 0.609, 9.013], [6.85, 7.181, 2.831], [7.687, 9.595, 9.954], [7.783, 4.997, 1.529], [8.874, 5.117, 9.865], [2.541, 1.479, 7.608], [9.593, 1.709, 0.322], [0.81, 5.922, 9.591], [4.519, 3.913, 0.33], [2.779, 2.372, 4.519], [1.212, 1.401, 1.123], [9.876, 10.595, 6.524]], "Si": [[4.968, 1.929, 2.811], [7.199, 10.487, 8.651], [8.119, 6.434, 2.202], [4.338, 5.457, 10.616], [7.527, 4.673, 10.617], [3.533, 3.807, 4.327], [1.239, 1.976, 4.26], [0.996, 9.017, 9.436], [8.616, 3.008, 4.783], [1.25, 4.852, 0.014], [9.149, 9.51, 5.544], [9.385, 1.286, 7.25]], "Ti": [[0.901, 9.166, 3.325], [2.733, 0.43, 0.999], [2.325, 6.999, 4.763], [4.102, 4.48, 7.581], [5.41, 7.559, 3.86], [1.394, 2.736, 7.292], [4.109, 0.547, 7.942], [9.444, 6.229, 5.555], [5.989, 10.259, 5.181], [9.035, 9.222, 0.626], [6.135, 4.873, 5.443], [6.322, 10.462, 2.067], [0.412, 1.721, 10.106]]}}, "run_times": ["melt and quench on the learned potential PET-MAD-S 1.6, 6 runs (99 to 102 atoms): 3,396 to 4,796 s each on 4 vCPUs (Intel Xeon).", "r²SCAN+rVV10 relaxation in VASP, 6 runs (99 to 102 atoms): 335 to 1,222 s each on 16 vCPUs (Intel Xeon).", "r²SCAN response to a field in VASP, 4 runs (99 to 102 atoms): 822 to 1,012 s each on 16 vCPUs (Intel Xeon).", "r²SCAN+rVV10 force constants in VASP, 4 runs (99 to 102 atoms): 619 to 1,031 s each on 16 vCPUs (AMD EPYC, Intel Xeon).", "r²SCAN+rVV10 elastic constants in VASP, 5 runs (99 to 102 atoms): 996 to 2,788 s each on 16 vCPUs (AMD EPYC, Intel Xeon).", "HSE06 levels in VASP, 4 runs (99 to 102 atoms): 132 to 606 s each on 16 vCPUs (AMD EPYC, Intel Xeon).", "r²SCAN optical spectrum in VASP, 4 runs (99 to 102 atoms): 446 to 1,580 s each on 16 vCPUs (AMD EPYC, Intel Xeon).", "r²SCAN+rVV10 elastic constants in VASP, with no result: 1,642 s on 16 vCPUs (AMD EPYC)."]}